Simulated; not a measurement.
{"formula": "Tl3LaCl6", "space_group": "P2_1/c", "property": "relaxed structure and formation energy", "method": {"name": "r²SCAN+rVV10", "program": "our DFT code"}, "notes": ["The values with spin–orbit coupling rest on a further run, with no atom moved. All the others leave it out. In our tests on six compounds, our DFT code and VASP differed by 0.01 eV per atom on average in the coupling's effect on the formation energy.", "The hull is built from a list of measured and predicted phases of these elements, in the same method. Most of those were relaxed by a learned potential and then loosely by DFT, which in a few left the potential's cell as it was.", "Without spin–orbit coupling, which lowers free atoms of Tl, Pb, Bi and Po, the cohesive energy is too high.", "A label such as Tl1 counts that element's sites, in the structure's order.", "Our list of phases has no other structure of this formula, so none was compared.", "Without spin–orbit coupling, the gap in r²SCAN+rVV10 of a halide of Tl or Pb is typically about 10% too narrow.", "With spin–orbit coupling a gap in r²SCAN+rVV10 is usually too narrow, so it needn't be nearer the real one than the gap without."], "values": {"formation_energy_eV_per_atom": -1.828, "energy_above_hull_meV_per_atom": 65, "cohesive_energy_eV_per_atom": 3.74, "band_gap_eV": 4.2, "gap_is_direct": false, "least_direct_gap_eV": 4.27, "density_g_per_cm3": 5.0, "volume_Å3_per_atom": 32.06, "magnetic_order": "none", "formation_energy_with_spin_orbit_eV_per_atom": -1.774, "band_gap_with_spin_orbit_eV": 3.92, "least_direct_gap_with_spin_orbit_eV": 3.97, "dimensions_of_bonding": 3, "is_polar": false, "nearest_neighbours_Å": {"La–Cl": 2.78, "Tl–Cl": 3.08}, "neighbours": {"Tl1": "6 Cl (2 at 3.13, 2 at 3.14 and 2 at 3.17 Å) [TlCl₆ octahedron, angles 77 to 103°]", "Tl2": "7 Cl at 3.08 to 3.53 Å [1 more Cl at 4.14 Å]", "La": "6 Cl (2 at 2.78 and 4 at 2.79 Å) [LaCl₆ octahedron]", "Cl1": "1 La at 2.79 Å and 4 Tl at 3.14 to 3.53 Å", "Cl2": "1 La at 2.78 Å and 3 Tl (1 at 3.17, 1 at 3.21 and 1 at 3.36 Å)", "Cl3": "1 La at 2.79 Å and 3 Tl (1 at 3.08, 1 at 3.13 and 1 at 3.22 Å)"}, "lowest_mixture_of_other_formulas": [{"formula": "Tl2LaCl5", "space_group": "Pnma", "share_of_atoms": 0.8, "formation_energy_eV_per_atom": -2.063, "structure_is_from": "Alexandria"}, {"formula": "TlCl", "space_group": "Pm-3m", "share_of_atoms": 0.2, "formation_energy_eV_per_atom": -1.214, "structure_is_from": "the Materials Project"}], "energy_above_that_mixture_meV_per_atom": 65}, "structure": {"cell": {"a": 7.305, "b": 8.339, "c": 12.219, "beta": 120.52}, "sites": [["Tl", "2a", 0, 0, 0], ["Tl", "4e", 0.1986, 0.0897, 0.7415], ["La", "2d", 0.5, 0, 0.5], ["Cl", "4e", 0.1306, 0.1603, 0.4511], ["Cl", "4e", 0.2677, 0.7163, 0.4183], ["Cl", "4e", 0.4196, 0.0706, 0.2567]], "relaxed_in": "r²SCAN+rVV10", "before_relaxation": {"source": "a calculated one from the Alexandria database", "space_group": "P2_1/c", "cell": {"a": 7.674, "b": 8.302, "c": 13.232, "beta": 122.95}, "sites": [["Tl", "2a", 0, 0, 0], ["Tl", "4e", 0.2099, 0.0662, 0.7326], ["La", "2d", 0.5, 0, 0.5], ["Cl", "4e", 0.1496, 0.1693, 0.4543], ["Cl", "4e", 0.2506, 0.723, 0.4173], ["Cl", "4e", 0.4017, 0.067, 0.2672]]}}, "notes_on_the_results": {"notes": ["DFT reaches this structure both by itself and after a learned potential has taken the relaxation's first steps. No distortion of lower symmetry was looked for, except any that an order of spins or orbitals brings, so the crystal may be unstable against one.", "Through its 6 Cl, Tl1 shares faces with 2 Tl, edges with 2 Tl, and corners with 4 Tl (Tl–Cl–Tl 110 to 123°) and 6 La. Through its 7 Cl, Tl2 shares a face with 1 Tl, edges with 4 Tl and 3 La, and corners with 6 Tl and 1 La. Through its 6 Cl, La shares edges with 6 Tl, and corners with 8 Tl.", "The formation energy is relative to hcp Tl, double hcp La and Cl₂ molecules.", "No moments survive from a start with parallel spins.", "The band gap is indirect, from the zone-boundary point k = (0, 0.5, 0.5) to a point near k = (0.48, 0.31, −0.01). The least direct gap lies at the zone-boundary point k = (0.5, 0, 0). Here k is in the reciprocal axes of the conventional cell."], "on_the_method": {"known_error": "On compounds with a large volume per atom in our tests, it missed measured formation enthalpies by 0.06 eV per atom and volumes by 1.7% on average. Its competing phases and elements may have used any of our builds. Put on one zero, their energies agreed within 0.13 meV per atom in nine of ten, but about one magnetic run in fifty ended in another state."}}, "run_times": {"relaxation_and_ground_state": ["The learned potential PET-MAD, first guess at the structure, which DFT may not use (20 atoms): 15 s on 4 vCPUs (AMD EPYC).", "Our DFT code, r²SCAN+rVV10 single point, 2 runs (20 atoms, 18 k-points, spin-polarised): 9 to 11 s each on 16 vCPUs (AMD EPYC).", "Our DFT code, r²SCAN+rVV10 single point (20 atoms, 12 k-points): 11 s on 4 vCPUs (AMD EPYC).", "Our DFT code, r²SCAN+rVV10 relaxation, 4 runs (20 atoms): from 8 s (12 k-points, 2 steps) to 13 s (18 k-points, 6 steps) on 16 vCPUs (AMD EPYC), summing to 44 s.", "Our DFT code, r²SCAN+rVV10 single point with band energies, 3 runs (20 atoms, 16 k-points): from 13 s (bands at 26 k-points) to 25 s (bands at 69 k-points) on 16 vCPUs (AMD EPYC), summing to 60 s.", "Our DFT code, r²SCAN+rVV10+SOC single point with band energies, 2 runs (20 atoms, 12 k-points): 19 s (bands at 13 k-points) and 25 s (with a search for the band edges over many further k-points) on 16 vCPUs (AMD EPYC).", "Together these used 47 vCPU-minutes."]}}